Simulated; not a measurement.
{"formula": "Sc3ZrO", "space_group": "P4/mmm", "property": "magnetic ground state among collinear orders", "method": {"name": "r²SCAN", "program": "dft", "known_error": "On metals with no moment on V to Ni or in an f shell in our tests, it told rightly whether a magnet has a net moment or is an antiferromagnet in 4 of 7, gave moments to 7 of 18 that have no magnetic order, and made weak magnets' moments several times too large. Its competing phases and elements may have used any of our builds. Put on one zero, their energies agreed within 0.13 meV per atom in nine of ten, but about one magnetic run in fifty ended in another state."}, "notes": ["The moments are spins alone, and a site's is that within a sphere whose radius is about 0.4 of its atom's shortest bond.", "A label such as Sc1 counts that element's sites, in the structure's order.", "r²SCAN can give a metal moments that are too large, or that the real one lacks, and can choose the wrong order."], "caution": "Some of these results are doubtful; see the notes after them.", "structure": {"cell": {"a": 4.634, "c": 4.398}, "sites": [["Sc", "1a", 0, 0, 0], ["Sc", "2e", 0, 0.5, 0.5], ["Zr", "1c", 0.5, 0.5, 0], ["O", "1b", 0, 0, 0.5]], "relaxed_in": "r²SCAN", "starting_structure": "a calculated one from the Alexandria database"}, "values": {"magnetic_order": "antiferromagnetic", "kind_of_order_is_decided_in_this_method": true, "net_moment_μB_per_formula_unit": 0.0, "site_moments_μB": {"Sc1": [0.11, -0.11], "Zr": [1.02, -1.02]}, "list_of_orders": [{"order": "the ground state's order (spins opposed in 1/3 of the Zr–Zr pairs at 4.55 Å)", "energy_meV_per_magnetic_atom": -14.7}, {"order": "parallel spins", "energy_meV_per_magnetic_atom": 0}, {"order": "spins opposed in 2/3 of the Zr–Zr pairs at 4.55 Å", "energy_meV_per_magnetic_atom": 21}, {"order": "no moments", "energy_meV_per_magnetic_atom": 102}, {"order": "spins opposed in all of the Zr–Zr pairs at 4.55 Å (0.4 μB on Zr)", "energy_meV_per_magnetic_atom": 103}]}, "ground_state": {"method": "r²SCAN", "program": "dft", "energy_above_hull_meV_per_atom": 110}, "notes_on_the_results": {"notes": ["By their coarse meshes of k-points, the list's energies can be several meV off.", "The crystal's relaxation began in space group Pm-3m with 5 atoms in the primitive cell, and didn't keep that symmetry.", "Another structure of this formula, one from Alexandria in space group Cm, lies 74 meV per atom below the crystal.", "Spins are opposed in all of the Zr–Zr pairs at 4.40 Å and in none at 4.63 Å. The spins form alternating (001) layers, 4.4 Å apart. In the usual cubic axes of the undistorted crystal, they are (100) layers.", "This is the lowest state found from five collinear starts. The list's distances and energies, per Zr, are from rougher runs with fewer k-points, on the structure relaxed from parallel spins. With the two compared states relaxed and with the full k-points, this state lies 35 meV per Zr below parallel spins.", "This order ends lower than in the list, after a relaxation that strains the crystal by up to 3.4%."]}}